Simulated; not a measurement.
{"formula": "C24H34CoN2O10", "space_group": "P-1", "property": "magnetic ordering temperature, exchange couplings and magnons", "method": {"name": "r²SCAN+rVV10 fit to collinear orders' energies, with a classical Monte Carlo", "program": "The DFT code and UppASD 6.0.2", "known_error": "On insulators in our tests, it came within a quarter of the measured ordering temperature for 8 of 17, and was mostly too high."}, "notes": ["These values belong to the calculated collinear order, which may well not be the real one, and another order would have others.", "The couplings are from the energies of collinear orders, with the relaxed crystal held. 12 runs were made, in cells of up to 142 atoms. The k-meshes have 12 points.", "The model leaves out anisotropy, which can hold a collinear order against a small gain.", "The Curie–Weiss temperature is much rougher than an ordering temperature, and can have the wrong sign where couplings compete.", "A coupling's neighbours are the number of such pairs that an atom of its first site has, on average.", "With the same couplings, quantum spins S would have mean-field and Curie–Weiss temperatures (S + 1)/S times as large as these classical ones.", "The remaining notes are on the crystal's structure and ground state.", "Without a U, the gap in r²SCAN+rVV10 of a compound with moments on an open d shell can be several times too narrow.", "r²SCAN+rVV10 can choose the wrong magnetic order, or give one to a crystal that really has none."], "caution": "Some of these results are doubtful; see the notes after them.", "values": {"curie_temperature_K": null, "mean_field_temperature_K": null, "curie_weiss_temperature_K": -0.16, "model_keeps_the_order": false, "magnon_bandwidth_meV": null, "mean_spins_with_what_they_induce_μB": {"Co": 3.0}, "chief_couplings": [{"pair": "Co–Co", "distance_Å": 8.42, "neighbours": 2, "J_meV": 0.0}, {"pair": "Co–Co", "distance_Å": 8.57, "neighbours": 2, "J_meV": -0.02}]}, "structure": {"cell": {"a": 8.416, "b": 8.574, "c": 9.541, "alpha": 83.43, "beta": 63.4, "gamma": 75.63}, "sites": [["N", "2i", 0.0075, 0.1475, 0.1587], ["H", "2i", -0.0009, 0.2205, 0.8105], ["H", "2i", 0.0502, 0.4628, 0.7719], ["H", "2i", 0.089, 0.6423, 0.9343], ["H", "2i", 0.1025, 0.9528, 0.2697], ["H", "2i", 0.1869, 0.5125, 0.3696], ["H", "2i", 0.1559, 0.1124, 0.4367], ["H", "2i", 0.1471, 0.3633, 0.5177], ["H", "2i", 0.1882, 0.0914, 0.7206], ["H", "2i", 0.2954, 0.3676, 0.8962], ["H", "2i", 0.3262, 0.8277, 0.3105], ["H", "2i", 0.3521, 0.3263, 0.6148], ["H", "2i", 0.3951, 0.8247, 0.7671], ["H", "2i", 0.4126, 0.3662, 0.0894], ["H", "2i", 0.4297, 0.1674, 0.0479], ["H", "2i", 0.469, 0.1049, 0.7681], ["H", "2i", 0.4431, 0.6113, 0.4578], ["H", "2i", 0.4935, 0.4455, 0.8099], ["Co", "1a", 0, 0, 0], ["C", "2i", 0.0151, 0.592, 0.7576], ["C", "2i", 0.0361, 0.6915, 0.8496], ["C", "2i", 0.0559, 0.3405, 0.3485], ["C", "2i", 0.0716, 0.083, 0.2629], ["C", "2i", 0.0878, 0.4422, 0.4469], ["C", "2i", 0.0982, 0.1733, 0.3584], ["C", "2i", 0.3168, 0.7626, 0.0412], ["C", "2i", 0.4205, 0.8267, 0.5544], ["C", "2i", 0.4433, 0.3354, 0.8563], ["C", "2i", 0.4727, 0.7886, 0.2745], ["C", "2i", 0.4972, 0.2826, 0.5842], ["C", "2i", 0.4826, 0.2752, 0.9965], ["O", "2i", 0.1135, 0.1572, 0.8156], ["O", "2i", 0.2102, 0.6948, 0.1549], ["O", "2i", 0.2657, 0.8653, 0.9521], ["O", "2i", 0.3171, 0.9581, 0.5645], ["O", "2i", 0.4687, 0.7629, 0.6661]], "relaxed_in": "r²SCAN+rVV10", "starting_structure": "a measured one from the Crystallography Open Database"}, "ground_state": {"method": "r²SCAN+rVV10", "program": "dft", "energy_above_hull_meV_per_atom": 116, "magnetic_order": "ferromagnetic", "kind_of_order_is_decided_in_this_method": false}, "notes_on_the_results": {"notes": ["They are fitted to E = −Σ J e·e over pairs of unit vectors, so a positive J favours parallel spins. There are 3 couplings, out to 9.5 Å, which take in those of longer bonds. Of the couplings, 1 is too small to tell from none, and taken as none. The fit misses the energies by 0.00 meV per spin, where those energies span 0.04 meV per spin.", "All of one atom's couplings add up to: Co −0.04 meV.", "Cooled in UppASD, the model ends in a spiral or canted state, 0.04 meV per spin below this order. In that state the Co–Co pairs at 8.42 Å that are parallel in this order have a mean cosine of −1.00, and the Co–Co pairs at 8.57 Å that are parallel in this order have a mean cosine of −1.00.", "In a classical Monte Carlo (UppASD) the cooled state orders at 0.05 K, against 0.16 K in mean field. Since that state isn't the collinear order that was calculated, neither of its temperatures is given as a value. In one direction its order has next to no stiffness, since its layers or chains are hardly coupled or since couplings cancel, and a lone layer or chain of such spins never quite orders. So the Monte Carlo's figure is only an estimate: the temperature at which the order spreads across the finite sample that was simulated, or across one of its layers. Whether and where the real crystal orders would depend on its anisotropy and on quantum fluctuations, which are left out.", "The remaining notes are on the crystal's structure and ground state.", "Its volume ends 8% smaller than in the measured structure from which it began. The calculation leaves out thermal and zero-point expansion.", "The magnetic order is undecided, since the lowest states are too close to rank with confidence. The spins lie 8.4 Å or more apart and hardly couple, so they would be paramagnetic at all but the lowest temperatures."]}, "run_times": {"this_property": ["r²SCAN+rVV10 single point, 12 runs (142 atoms, 12 k-points, spin-polarised): 36 to 68 s each on 16 vCPUs (AMD EPYC), summing to 9.3 min.", "UppASD, classical Heisenberg Monte Carlo temperature scan with the model's ground state (1 spin and 2 couplings per cell, supercells of some thousands of spins): 34 s on 16 vCPUs (Intel Xeon).", "Together these used 2.6 vCPU-hours."]}}